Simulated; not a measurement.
{"formula": "Hf2FePtSb2", "space_group": "I-42d", "property": "lattice thermal conductivity", "of": {"temperature_K": 300}, "method": {"name": "the phonons' Boltzmann equation with three-phonon, four-phonon and isotope scattering, and wave-like tunnelling between branches, on forces from r²SCAN", "program": "The DFT code, phono3py 4.13 and FourPhonon 1.3, with our own scripts for the force constants", "known_error": "In our test of r²SCAN near 300 K on 44 crystals that are bonded in three dimensions, it lay typically 13% above single crystals' measured values and 50% above polycrystals', and one in ten was off by a factor of 2."}, "notes": ["The crystal is taken as perfectly ordered, and any mixing of its elements on one kind of site, as in a solid solution, would usually lower the conductivity, and greatly if their masses differ widely.", "The conductivity is a mean over directions, for the perfect lattice as it is at 0 K, whether or not that survives to this temperature.", "The force constants were fitted to the forces in 118 randomly displaced supercells, with Born charges found by perturbation theory with r²SCAN.", "The strongest bonds set the cubic forces' share, which says little of a loosely held atom.", "The carriers' medians are weighted by the heat that each mode carries, and that of the free path needn't be the product of the other two. These medians follow whichever modes still carry the heat, so more scattering can raise them.", "Branches are counted from the lowest at each wavevector.", "The phonons' mesh has 810 wavevectors, and a listed mode's share of the heat is that of all its equivalent wavevectors together. The modes nearest Γ also stand for the longer waves that the mesh misses, so their shares, and those of the lowest frequencies, depend on the mesh.", "Tunnelling between branches is in the conductivity, and is left out of the shares of the heat and of the medians.", "Wavevectors q are in the reciprocal axes of the conventional cell.", "The values leave out spin–orbit coupling.", "The remaining notes are on the crystal's structure and ground state.", "The gap in r²SCAN is typically 20 to 30% too narrow, by our tests."], "values": {"conductivity_W_per_m_K": 9.7, "conductivity_by_axis_W_per_m_K": {"a": 10, "b": 10, "c": 9.0}, "isotopically_pure_conductivity_W_per_m_K": 9.7, "conductivity_in_100_nm_grains_W_per_m_K": 5.4, "conductivity_by_axis_within_one_100_nm_grain_W_per_m_K": {"a": 5.7, "b": 5.7, "c": 5.0}, "frequency_below_which_heat_is_carried_in_100_nm_grains_cm-1": {"50%": 70, "90%": 146}, "percent_of_heat_by_the_lowest_three_branches_in_100_nm_grains": 63, "lattice_thermal_diffusivity_mm2_per_s": 4.9, "isochoric_heat_capacity_MJ_per_m3_K": 1.98, "heat_carriers": {"median_free_path_nm": 71, "median_speed_km_per_s": 2.4, "median_lifetime_ps": 26, "percent_of_heat_capacity_that_carries_half_the_heat": 1.3}, "frequency_below_which_heat_is_carried_cm-1": {"50%": 56, "90%": 125}, "percent_of_heat_by_frequency_cm-1": {"0 to 20": 7, "20 to 40": 26, "40 to 60": 23, "60 to 80": 19, "80 to 100": 8, "100 to 120": 5, "120 to 140": 5, "140 to 160": 2, "over 160": 5}, "percent_of_heat_by_branch": {"1": 23, "2": 24, "3": 30, "4": 3, "5": 2, "6": 1, "7 to 36": 18}, "modes_that_carry_the_most_heat": [{"branch": 3, "at": "q = (1/9, 0, 1/5)", "equivalent_wavevectors": 8, "frequency_cm-1": 37, "speed_km_per_s": 4.4, "lifetime_ps": 77, "percent_of_heat": 4.3}, {"branch": 3, "at": "q = (1/9, 0, 0)", "equivalent_wavevectors": 4, "frequency_cm-1": 27, "speed_km_per_s": 4.6, "lifetime_ps": 110, "percent_of_heat": 4.1}, {"branch": 3, "at": "q = (1/9, 1/9, 1/5)", "equivalent_wavevectors": 8, "frequency_cm-1": 45, "speed_km_per_s": 4.3, "lifetime_ps": 47, "percent_of_heat": 2.3}, {"branch": 3, "at": "q = (2/9, 1/9, 1/5)", "equivalent_wavevectors": 16, "frequency_cm-1": 64, "speed_km_per_s": 4.0, "lifetime_ps": 30, "percent_of_heat": 2.0}, {"branch": 1, "at": "q = (1/9, 0, 0)", "equivalent_wavevectors": 4, "frequency_cm-1": 15, "speed_km_per_s": 2.5, "lifetime_ps": 180, "percent_of_heat": 1.9}, {"branch": 3, "at": "q = (1/9, 1/9, 0)", "equivalent_wavevectors": 4, "frequency_cm-1": 39, "speed_km_per_s": 4.4, "lifetime_ps": 63, "percent_of_heat": 1.8}, {"branch": 2, "at": "q = (1/9, 0, 1/5)", "equivalent_wavevectors": 8, "frequency_cm-1": 21, "speed_km_per_s": 2.5, "lifetime_ps": 92, "percent_of_heat": 1.7}, {"branch": 3, "at": "q = (0, 0, 1/5)", "equivalent_wavevectors": 2, "frequency_cm-1": 25, "speed_km_per_s": 4.6, "lifetime_ps": 100, "percent_of_heat": 1.7}], "heat_capacity_weighted_anharmonic_linewidth_percent_of_frequency": 0.53, "cubic_forces_at_classical_thermal_displacements_percent_of_harmonic": 12, "four_phonon_percent_of_heat_carrying_phonons_scattering": 3, "tunnelling_percent_of_conductivity": 2}, "structure": {"cell": {"a": 6.223, "c": 12.306}, "sites": [["Hf", "8d", 0.2409, 0.25, 0.125], ["Fe", "4a", 0, 0, 0], ["Pt", "4b", 0, 0, 0.5], ["Sb", "8d", 0.7705, 0.25, 0.125]], "relaxed_in": "r²SCAN", "starting_structure": "a calculated one from the Open Quantum Materials Database"}, "ground_state": {"method": "r²SCAN", "program": "dft", "energy_above_hull_meV_per_atom": 0, "magnetic_order": "none"}, "notes_on_the_results": {"notes": ["The conductivity would be 3% higher without four-phonon scattering, and unchanged in the relaxation-time approximation.", "Our own correction for the longest sound waves, which phono3py's mesh samples poorly, gives 10% of the conductivity.", "The grains' walls are taken to scatter every phonon. The conductivity in grains includes 0.17 W/(m K) of tunnelling, which was calculated again with the walls' scattering added to the modes' widths. The values by axis within one grain include tunnelling.", "By the fitted force constants, the lowest optical mode at Γ is 89 cm⁻¹, with 68% of its kinetic energy on Hf and 32% on Sb; and the lowest mode of the waves that double the cell, at the zone-boundary point q = (0, 0, 1), is 61 cm⁻¹, moving the atoms mostly perpendicular to c, with 45% of its kinetic energy on Hf, 27% on Sb and 24% on Pt. A mode can be low because its atoms are heavy, so these shares needn't show which atom is held most loosely.", "A separate calculation of its harmonic spectrum, by frozen waves, found no imaginary mode at its own wavevectors."]}, "run_times": {"this_property": ["Drawing of randomly displaced supercells: 1 s on 4 vCPUs (AMD EPYC).", "r²SCAN single point, 112 runs: from 14 s (36 atoms, 12 k-points) to 77 s (36 atoms, 18 k-points) on 16 vCPUs, summing to 57 min.", "r²SCAN single point, 10 runs (36 atoms, 9 k-points): 39 s to 1.8 min each on 4 vCPUs (Intel Xeon), summing to 11 min.", "r²SCAN DFPT permittivity and Born charges with their ground state (12 atoms, 5×5×5 k-mesh, further k-points of its own for the field's response): 32 s on 16 vCPUs (AMD EPYC).", "phono3py and FourPhonon, phonon Boltzmann transport with three-phonon scattering and randomly sampled four-phonon processes, after a fit of force constants to given forces (12 atoms, 810 three-phonon q-points): 4.0 min on 16 vCPUs (AMD EPYC).", "Together these used 17 vCPU-hours."]}}